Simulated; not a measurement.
{"formula": "ZnMoTeO6", "space_group": "P2_12_12", "property": "point defect", "of": {"defect": "Te on Mo's site"}, "method": {"name": "HSE06 supercell at one k-point, with the atoms held where r²SCAN+rVV10 left them after a search in PBEsol, and corrected for its size", "program": "VASP 6.6.1, with our DFT code for the band gap and the permittivities, and pydefect 0.10.1 for the correction", "known_error": "This sort of defect wasn't checked systematically, but donors' levels deeper than 0.1 eV were 0.3 eV from measured ones on average, and anion vacancies' 0.5 eV."}, "notes": ["Charges from +2 to −2 were calculated, in a supercell of 72 atoms whose images lie 10.3 Å apart. There, at one mean-value k-point, away from Γ, VASP relaxed 19 defect structures with PBEsol, and then, with r²SCAN+rVV10, the best at each charge that the defect held. A relaxation stops, often at its first step in the second functional, once it is predicted to gain under 4 meV more in the first or 8 meV in the second, and that gain is counted. One that runs out of steps may have up to 50 meV left. The size correction (after Kumagai and Oba) uses a static permittivity of 7 to 23 by axis.", "An electron that might trap itself beside it wasn't sought. This Te has no valence electron left to give once the defect's charge is 0, so at +2 the further holes are on the host's atoms. Only the nearest neighbours are listed, so longer bonds may be left out.", "The remaining notes are on the crystal's structure and ground state.", "In a wide-gap oxide of Ti, V, Nb, Ta, Mo or W, the gap in r²SCAN+rVV10 is typically 0 to 15% below the measured edge of absorption, by our tests."], "caution": "Some of these results are doubtful; see the notes after them.", "values": {"host_band_gap_eV": 4.13, "stable_charges": [2, 0, -2], "transition_levels": [{"charges": "+2/0", "above_valence_band_eV": 0.96, "below_conduction_band_eV": 3.17}, {"charges": "0/-2", "above_valence_band_eV": 2.76, "below_conduction_band_eV": 1.37}]}, "structure": {"cell": {"a": 5.019, "b": 5.241, "c": 8.812}, "sites": [["Zn", "2a", 0, 0, 0.0237], ["Mo", "2b", 0, 0.5, 0.6892], ["Te", "2b", 0, 0.5, 0.2478], ["O", "4c", 0.1523, 0.2845, 0.5721], ["O", "4c", 0.2238, 0.6745, 0.1072], ["O", "4c", 0.2367, 0.1772, 0.2068]], "relaxed_in": "r²SCAN+rVV10", "starting_structure": "a measured one from the Crystallography Open Database"}, "ground_state": {"method": "r²SCAN+rVV10", "program": "our DFT code", "energy_above_hull_meV_per_atom": 13, "magnetic_order": "none"}, "notes_on_the_results": {"notes": ["VASP then ran HSE06 on six of the defect's structures and on the perfect cell, with the atoms held. Those are the states that were stable in r²SCAN or might become so, and the hybrid hasn't tested any other charge. The valence-band top is the perfect cell's highest level, moved by r²SCAN's step from its k-point to the true top, and the gap of 4.1 eV is HSE06's by our DFT code. These values leave out spin–orbit coupling, which narrows the ground state's gap by 0.03 eV.", "As the Fermi level rises through the gap, the defect's charge goes from +2 to 0, then −2. (+2/0) lies 0.96 eV above the valence-band top and 3.17 eV below the conduction-band bottom. It takes more than one electron at once (negative U), and there the charge +1 lies 0.39 eV higher. (0/−2) lies 2.76 eV above the valence-band top and 1.37 eV below the conduction-band bottom. It takes more than one electron at once (negative U), and there the charge −1 lies 0.34 eV higher.", "Counting from the valence-band top, the study from r²SCAN+rVV10's energies, in the same gap, has (+2/0) at 0.91 eV; (0/−2) at 2.65 eV.", "At a charge of 0, it has 4 O at 1.79 to 1.86 Å, where Mo had 4 O at 1.71 to 1.86 Å. At a charge of −2, it has 4 O at 1.94 to 2.00 Å, where Mo had 4 O at 1.71 to 1.86 Å, and lies 0.3 Å off the site, and 2 O atoms have moved 0.9 to 1.0 Å off their sites. At a charge of +2, it has 4 O at 1.78 to 1.92 Å, where Mo had 4 O at 1.71 to 1.86 Å, and lies 0.4 Å off the site, and 3 O atoms have moved 0.7 to 0.9 Å off their sites.", "At a charge of −2, HSE06 leaves a force of 0.9 eV/Å, net of any in the perfect cell, on an atom, so that state might gain up to some tenths of an eV by relaxing.", "In the study in r²SCAN, but for the move of the valence-band top to HSE06's, the last hole at a charge of +2 is bound hardly more deeply, if at all, than one that traps itself in the perfect crystal, which gains 0.52 eV with its self-interaction avoided. So it may belong or pass to the host, and that charge may not be stable. In such a compound of Mo, HSE06's gap may be too wide as well as too narrow, and the levels' depths err with it."]}, "run_times": {"this_property": ["Our DFT code, r²SCAN single point, 2 runs (18 atoms): 11 s (48 k-points) and 30 s (150 k-points) on 4 vCPUs (Intel Xeon 6975P-C).", "Our DFT code, r²SCAN single point with band energies (18 atoms, 48 k-points, bands at 71 k-points): 10 s on 16 vCPUs (AMD EPYC).", "Our DFT code, r²SCAN single point with band energies, 3 runs (18 atoms): from 12 s (48 k-points, bands at 17 k-points) to 40 s (48 k-points, bands at 46 k-points) on 4 vCPUs (Intel Xeon), summing to 71 s.", "Our DFT code, HSE06 single point with band energies (18 atoms, 24 k-points, bands at 7 k-points): 1.7 min on 16 vCPUs (AMD EPYC).", "Our DFT code, r²SCAN DFPT Γ-point phonons, permittivity and Born charges with their ground state (18 atoms, 48 k-points, further k-points of its own for the field's response): 4.5 min on 4 vCPUs (Intel Xeon Platinum 8488C).", "pydefect, finite-size charge corrections, 28 runs: 2 to 5 s each on 4 vCPUs, summing to 66 s.", "Its runs, timed or not, include those on the perfect crystal, and the semilocal search for the defect's structures."]}}